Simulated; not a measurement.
{"formula": "Zr3Cr2Mn7", "space_group": "R-3m", "property": "magnetocrystalline anisotropy and orbital moments", "method": {"name": "r²SCAN with spin–orbit coupling, in the projected form, by second variation, summed by tetrahedra, without the spins' canting", "program": "dft", "known_error": "On 20 ferromagnetic metals in our tests, given their measured structures and orders, it had the measured easy direction for 16 and the anisotropy constant within a factor of two for 10, but another order can reverse its sign. r²SCAN has no unique form for spins that can tilt. On 60 random magnets with small cells, in the DFT code but with smearing, older PAW data and coarser k-meshes, the spin–orbit part in its multicollinear form, which we trust less, differed from the projected form's by a median of 21%, and had the other sign for 6."}, "notes": ["The anisotropy is for 0 K, and includes the dipolar energy. We haven't tested the orbital moments against measurements.", "The remaining notes are on the crystal's structure and ground state.", "r²SCAN puts the magnetic metals Cr, Fe and Co too low in energy beside many of their compounds, so one that has been made can seem unstable, most of all where that element is among its competing phases.", "r²SCAN can give a metal moments that are too large, or that the real one lacks, and can choose the wrong order.", "r²SCAN's large moments on Mn made several metals' volumes over 5% too large in our tests."], "structure": {"cell": {"a": 5.276, "c": 24.026}, "sites": [["Zr", "3a", 0, 0, 0], ["Zr", "6c", 0, 0, 0.1428], ["Cr", "6c", 0, 0, 0.3337], ["Mn", "3b", 0, 0, 0.5], ["Mn", "18h", 0.1646, 0.8354, 0.2493]], "relaxed_in": "r²SCAN", "starting_structure": "a calculated one from the Alexandria database"}, "values": {"anisotropy_constant_MJ_per_m3": -1.92, "anisotropy_energy_meV_per_magnetic_atom": -0.26, "easy_plane_at_right_angles_to": "c", "direction_is_clear_of_the_k_point_error": true, "field_that_turns_it_out_of_the_plane_T": 12, "spin_magnetisation_T": 0.4, "orbital_moments_μB": {"spins along c": {"Zr1": -0.01, "Zr2": -0.016, "Cr": -0.018, "Mn1": 0.006, "Mn2": 0.005}, "spins along a": {"Zr1": -0.018, "Zr2": -0.023, "Cr": -0.017, "Mn1": 0.006, "Mn2": 0.005}}}, "ground_state": {"method": "r²SCAN", "program": "dft", "energy_above_hull_meV_per_atom": 101, "magnetic_order": "ferrimagnetic"}, "notes_on_the_results": {"notes": ["In the calculated order, spins are opposed in all of the Mn1–Mn2 pairs at 2.51 Å and in all of the Cr–Mn2 pairs at 2.53 Å. An element's sites are numbered as they come in the structure. The real crystal's pattern can be another.", "Spin–orbit coupling is added to the collinear state by second variation. In r²SCAN the spin moments within atomic spheres are Zr1 −0.40, Zr2 −0.66, Cr −2.88, Mn1 −3.21, Mn2 3.15 μB. The magnetic atoms are taken to be those of Cr, Mn1 and Mn2.", "The spins lie in the plane at right angles to c. Along c they cost 0.257 meV per magnetic atom more, so K = −1.92 MJ/m³, to within about 0.05 from the k-points and how they are summed.", "In meV per magnetic atom, the energy along a less that along c is made of −0.104 from spin–orbit coupling in second variation with smearing, −0.014 from removing the smearing and −0.139 from the dipolar fields between the atoms (without a sample's shape). Half the change in each element's spin–orbit energy is Zr −0.001, Cr −0.019, Mn −0.085. That splits what two elements cause together equally between them, and would add up to the first part if second order were exact.", "Orbital moments are means over a site's atoms, projected on orthogonalised (Löwdin) atomic orbitals, in second variation, and positive where parallel to the atom's spin.", "As a magnet it has no easy axis, and so no magnetic hardness.", "The dipolar part is summed over the spin density of the run without spin–orbit coupling. It leaves out each atom's field on itself, taking an atom to be all the points that lie nearest to it. With touching spheres as the atoms, it would be −0.143 meV per magnetic atom, in place of −0.139.", "In its projected form, r²SCAN sees the spin density only along the direction that is being tested, so a tilt of the spins away from that direction has no exchange field. Symmetry lets the spins cant when they lie along some of these directions. The projected form leaves out the energy of that canting, which can exceed the whole anisotropy, and reverse its sign.", "The finest k-mesh has 1,568 points. The directions' energies are summed on it by tetrahedra, which have no smearing but converge more slowly with the k-mesh. The density, the spin and orbital moments and the elements' shares have a Gaussian smearing of 0.1 eV. The PAW data and the cutoff, of 528 eV, are the defaults of the DFT code."]}, "run_times": {"this_property": ["r²SCAN single point (12 atoms, 196 k-points, spin-polarised): 28 s on 4 vCPUs (Intel Xeon).", "NumPy and SciPy, dipolar sum over the spin density: 7 s on 4 vCPUs (Intel Xeon).", "r²SCAN single point with force-theorem magnetic anisotropy, continued from the converged state (12 atoms, 196 k-points, 1,568-point k-mesh for the non-self-consistent bands, spin-polarised): 4.2 min on 4 vCPUs (Intel Xeon).", "Together these used 19 vCPU-minutes."]}}